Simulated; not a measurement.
{"formula": "Rb3TlZn2F8", "space_group": "P-3m1", "property": "Bader charges", "method": {"name": "r²SCAN, with Bader's analysis of the density", "program": "our DFT code", "known_error": "In our tests on over 100 crystals, our DFT code's and VASP's mean charges of an element differed by 0.01 e in the median, and by about 0.3 e at most, in perchlorates, where our DFT code's match a calculation with all the electrons."}, "notes": ["A Bader charge is not an oxidation state: in a salt it's usually smaller, and in an alloy it also counts how the atoms share the space.", "Our own script averages the atoms' charges, and gives any maximum of the density on a bond between two like atoms of a non-metal or metalloid to those atoms.", "The values leave out spin–orbit coupling.", "The remaining notes are on the crystal's structure and ground state.", "Without spin–orbit coupling, the gap in r²SCAN of a halide of Tl or Pb is typically about 10% too narrow."], "values": {"mean_charges_e": {"Rb": 0.91, "Tl": 0.87, "Zn": 1.43, "F": -0.81}, "mean_basin_volumes_Å3": {"Rb": 28.2, "Tl": 26.2, "Zn": 11.7, "F": 18.4}}, "structure": {"cell": {"a": 6.309, "c": 8.167}, "sites": [["Rb", "1a", 0, 0, 0], ["Rb", "2d", "1/3", "2/3", 0.3594], ["Tl", "1b", 0, 0, 0.5], ["Zn", "2d", "1/3", "2/3", 0.818], ["F", "2d", "1/3", "2/3", 0.0443], ["F", "6i", 0.177, 0.823, 0.7143]], "relaxed_in": "r²SCAN", "starting_structure": "a calculated one from the Alexandria database"}, "ground_state": {"method": "r²SCAN", "program": "our DFT code", "energy_above_hull_meV_per_atom": 114, "magnetic_order": "none"}, "run_times": {"this_property": ["Our DFT code, r²SCAN single point with Bader charges (14 atoms, 144 k-points): 20 s on 4 vCPUs (Intel Xeon)."]}}